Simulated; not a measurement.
{"formula": "Ca4Bi2O", "space_group": "I4/mmm", "property": "point defect", "of": {"defect": "Ca vacancy", "site": ["Ca", "4c", 0, 0.5, 0]}, "method": {"name": "HSE06 supercell at one k-point, with the atoms held where r²SCAN+rVV10 left them after a search in PBEsol, and corrected for its size", "program": "VASP 6.6.1, with our DFT code for the band gap and the permittivities, and pydefect 0.10.1 for the correction", "known_error": "This sort of defect wasn't checked systematically, but donors' levels deeper than 0.1 eV were 0.3 eV from measured ones on average, and anion vacancies' 0.5 eV."}, "notes": ["Charges from +2 to −2 were calculated, in a supercell of 49 atoms whose images lie 10.5 Å apart. There, at one mean-value k-point, away from Γ, VASP relaxed 21 defect structures with PBEsol, and then, with r²SCAN+rVV10, the best at each charge that the defect held. A relaxation stops, often at its first step in the second functional, once it is predicted to gain under 4 meV more in the first or 8 meV in the second, and that gain is counted. One that runs out of steps may have up to 50 meV left. The size correction (after Kumagai and Oba) uses a static permittivity of 18 to 44 by axis. Of two sites it is on the one that is lowest at a charge of −2, by 0.33 eV in PBEsol. Its other charges were started only there, and on another site its levels may differ.", "At a charge of 0 or above, the vacancy's holes can bond the anions around it in many ways. So further starting structures brought those anions together, or moved one towards the empty site. The most promising new structures, if any, were also relaxed in r²SCAN+rVV10, and count where it finds them clearly lower. A still lower one isn't ruled out.", "A shallow level's depth isn't the hybrid's own, since the model takes its mass and permittivity from the study in r²SCAN.", "The remaining notes are on the crystal's structure and ground state.", "Without spin–orbit coupling, the gap in r²SCAN+rVV10 of a compound of Pb, Bi or Po can be far wider than the real one, as it is in PbTe and Bi₂Te₃.", "With spin–orbit coupling a gap in r²SCAN+rVV10 is usually too narrow, so it needn't be nearer the real one than the gap without."], "caution": "Some of these results are doubtful; see the notes after them.", "values": {"host_band_gap_eV": 1.43, "stable_charges": [0, -1, -2], "transition_levels": [{"charges": "0/-1", "above_valence_band_eV": 0.0, "below_conduction_band_eV": 1.43, "kind": "shallow acceptor"}, {"charges": "-1/-2", "above_valence_band_eV": 0.03, "below_conduction_band_eV": 1.39, "kind": "shallow acceptor"}]}, "structure": {"cell": {"a": 4.715, "c": 16.432}, "sites": [["Ca", "4c", 0, 0.5, 0], ["Ca", "4e", 0, 0, 0.1632], ["Bi", "4e", 0, 0, 0.3594], ["O", "2a", 0, 0, 0]], "relaxed_in": "r²SCAN+rVV10", "starting_structure": "a calculated one from the Materials Project"}, "ground_state": {"method": "r²SCAN+rVV10", "program": "our DFT code", "energy_above_hull_meV_per_atom": 0, "magnetic_order": "none"}, "notes_on_the_results": {"notes": ["VASP then ran HSE06 on two of the defect's structures and on the perfect cell, with the atoms held. Those are the states that were stable in r²SCAN or might become so, and the hybrid hasn't tested any other charge. The valence-band top is the perfect cell's highest level, moved by r²SCAN's step from its k-point to the true top, and the gap of 1.4 eV is HSE06's by our DFT code. These values leave out spin–orbit coupling, which narrows the ground state's gap by 0.52 eV.", "As the Fermi level rises through the gap, the defect's charge goes from 0 to −1, then −2. (0/−1) is shallow: no deeper state of its hole was found, and a hydrogen-like model with a calculated band mass of 0.34 free-electron masses binds it by under 0.01 eV. (−1/−2) is shallow: no deeper state of its hole was found, and a hydrogen-like model with a calculated band mass of 0.34 free-electron masses binds it by roughly 0.032 eV. No positive state was found to be stable in the gap.", "Counting from the valence-band top, the study from r²SCAN+rVV10's energies, in the same gap, has (0/−1) shallow, under 0.01 eV from the valence-band top by a hydrogen-like model; (−1/−2) shallow, about 0.032 eV from the valence-band top by a hydrogen-like model.", "At a charge of −2, its 2 nearest O (at first 2.36 Å away) move about 0.15 Å outwards.", "In HSE06 some of the charge is in a band at a charge of −1, so that state is left out.", "These further numbers aren't settled. A state at a charge of −1 isn't counted, since some of the charge is in a band. If it is counted, then by HSE06's own states, at −1 and −2, (−1/−2) lies 0.04 eV above the valence-band top. The energy of so spread a hole depends on the cell. At its one k-point, the perfect crystal's highest filled level lies 0.27 eV below the valence-band top, and the hole gains up to 0.10 eV by exchange with itself."]}, "run_times": {"this_property": ["Our DFT code, r²SCAN single point, 2 runs (7 atoms): 5 s (75 k-points) and 6 s (243 k-points) on 4 vCPUs (AMD EPYC).", "Our DFT code, r²SCAN single point with band energies, 4 runs (7 atoms): from 5 s (75 k-points, bands at 12 k-points) to 8 s (75 k-points, bands at 39 k-points) on 4 vCPUs (AMD EPYC), summing to 25 s.", "Our DFT code, HSE06 single point with band energies (7 atoms, 147 k-points, bands at 3 k-points): 61 s on 16 vCPUs (AMD EPYC).", "Our DFT code, r²SCAN DFPT Γ-point phonons, permittivity and Born charges with their ground state (7 atoms, 147 k-points, 1,176-point k-mesh for the density and further k-points of its own for the field's response): 82 s on 16 vCPUs (AMD EPYC).", "Our DFT code, r²SCAN DFPT Γ-point phonons with their ground state (7 atoms, 512 k-points): 41 s on 16 vCPUs (AMD EPYC).", "pydefect, finite-size charge corrections, 17 runs: 2 to 4 s each on 4 vCPUs, summing to 39 s.", "Its runs, timed or not, include those on the perfect crystal, and the semilocal search for the defect's structures."]}}